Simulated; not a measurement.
{"formula": "Hf4Co2IrCu", "space_group": "R-3m", "property": "magnetocrystalline anisotropy and orbital moments", "method": {"name": "r²SCAN with spin–orbit coupling, in the projected form, by second variation, summed by tetrahedra", "program": "dft", "known_error": "On 20 ferromagnetic metals in our tests, given their measured structures and orders, it had the measured easy direction for 16 and the anisotropy constant within a factor of two for 10, but another order can reverse its sign. r²SCAN has no unique form for spins that can tilt. On 60 random magnets with small cells, in the DFT code but with smearing, older PAW data and coarser k-meshes, the spin–orbit part in its multicollinear form, which we trust less, differed from the projected form's by a median of 21%, and had the other sign for 6. In the projected form, second variation came within 10% of self-consistent runs for 56 of the 58 of those that had both."}, "notes": ["The anisotropy is for 0 K, and includes the dipolar energy. We haven't tested the orbital moments against measurements.", "An element's sites are numbered as they come in the structure.", "The remaining notes are on the crystal's structure and ground state.", "r²SCAN puts the magnetic metals Cr, Fe and Co too low in energy beside many of their compounds, so one that has been made can seem unstable, most of all where that element is among its competing phases.", "r²SCAN can give a metal moments that are too large, or that the real one lacks, and can choose the wrong order."], "caution": "Some of these results are doubtful; see the notes after them.", "values": {"anisotropy_constant_MJ_per_m3": 0.07, "anisotropy_energy_meV_per_magnetic_atom": 0.029, "easy_axis": "c", "direction_is_clear_of_the_k_point_error": false, "spin_magnetisation_T": 0.18, "orbital_moments_μB": {"spins along c": {"Hf1": -0.017, "Hf2": -0.028, "Co": 0.073, "Ir": 0.033, "Cu": 0.009}, "spins along a": {"Hf1": -0.029, "Hf2": -0.017, "Co": 0.072, "Ir": 0.032, "Cu": 0.009}}}, "structure": {"cell": {"a": 4.533, "c": 22.29}, "sites": [["Hf", "6c", 0, 0, 0.1263], ["Hf", "6c", 0, 0, 0.3762], ["Co", "6c", 0, 0, 0.2495], ["Ir", "3a", 0, 0, 0], ["Cu", "3b", 0, 0, 0.5]], "relaxed_in": "r²SCAN", "starting_structure": "a calculated one from the Alexandria database"}, "ground_state": {"method": "r²SCAN", "program": "dft", "energy_above_hull_meV_per_atom": 23, "magnetic_order": "ferromagnetic"}, "notes_on_the_results": {"notes": ["Spin–orbit coupling is added to the collinear state by second variation. In r²SCAN the spin moments within atomic spheres are Hf1 −0.16, Hf2 −0.09, Co 1.55, Ir 0.19, Cu −0.06 μB.", "The easy axis comes out as c. Spins at right angles to it, along a, cost 0.0289 meV per magnetic atom more, so K = 0.070 MJ/m³, to within about 0.044 from the k-points and how they are summed. K is too near its error, so which direction is easier isn't settled.", "In meV per magnetic atom, the energy along a less that along c is made of +0.056 from spin–orbit coupling in second variation with smearing, −0.027 from removing the smearing and −0.001 from the dipolar fields between the atoms (without a sample's shape). Half the change in each element's spin–orbit energy is Hf −0.125, Co −0.011, Ir +0.137, Cu +0.009. That splits what two elements cause together equally between them, and would add up to the first part if second order were exact. Here the shares add up to +0.011, which is far from it, so they are at best a rough guide to which element causes the anisotropy.", "Orbital moments are means over a site's atoms, projected on orthogonalised (Löwdin) atomic orbitals, in second variation, and positive where parallel to the atom's spin.", "The anisotropy field 2|K|/M would be 0.98 T and the hardness 1.66, but no field, magnetic hardness or energy product is given as a value, since K's sign isn't settled.", "The elements' parts nearly cancel, so second variation may be far off a self-consistent result.", "The dipolar part is summed over the spin density of the run without spin–orbit coupling. It leaves out each atom's field on itself, taking an atom to be all the points that lie nearest to it.", "In its projected form, r²SCAN sees the spin density only along the direction that is being tested, so a tilt of the spins away from that direction has no exchange field.", "By the DFT code's own check, second variation's spin–orbit part may be off even in sign, through terms of higher order in the coupling or too coarse a k-mesh.", "The finest k-mesh has 6,912 points. The directions' energies are summed on it by tetrahedra, which have no smearing but converge more slowly with the k-mesh. The density, the spin and orbital moments and the elements' shares have a Gaussian smearing of 0.1 eV. The PAW data and the cutoff, of 627 eV, are the defaults of the DFT code."]}, "run_times": {"this_property": ["r²SCAN single point (8 atoms, 256 k-points, spin-polarised): 34 s on 4 vCPUs (Intel Xeon).", "NumPy and SciPy, dipolar sum over the spin density: 5 s on 4 vCPUs (Intel Xeon).", "r²SCAN single point with force-theorem magnetic anisotropy, continued from the converged state, 2 runs (8 atoms, 256 k-points, spin-polarised): 3.9 min (2,048-point k-mesh for the non-self-consistent bands) and 9.0 min (6,912-point k-mesh for the non-self-consistent bands) on 4 vCPUs (Intel Xeon).", "Together these used 54 vCPU-minutes."]}}